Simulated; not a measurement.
{"material": "amorphous SiO₂/largely crystalline HfO₂ with an oxide layer of 50% Ho and 50% Tl", "family": "dipole layers between amorphous silica and largely crystalline hafnia", "design": {"dopant": "Ho", "codopant": "Tl", "share": 50}, "added_cations_1e14_per_cm2": {"Ho": 3.63, "Tl": 3.63}, "method": "Learned potentials made this structure. NEP89 quenched the two films, and PET-MAD relaxed them, and then, with every mass set to 25 u, melted the middle of the stack at 5000 K, held it at 3200 K for 4.5 ps, cooled it to 1400 K in 9 ps and then to 100 K, and relaxed it. r²SCAN in our DFT code at 500 eV (PAW, Γ point, dipole correction) then relaxed it for up to 12 steps, towards 0.12 eV/Å. Atoms tagged 0 stayed where the potentials put them, and those tagged 2 moved as one body. The undoped stacks' and crystalline oxides' values were calculated beforehand in our DFT code, with the same PAW files. A threshold shift is the vacuum step of a blank, which is the same stack with a layer of HfO₂, less this stack's. The learned potential is poor for open 4f shells, so it melted Y in place of Ho, and only the DFT relaxation tells the two apart. There Ho is trivalent, with its 4f electrons held in the core, so their levels are left out of the gap.", "check_against_measurements": "This method missed its check: for six elements, differences between mean shifts were 0.32 V off, where 0.25 was allowed and predicting no change gives 0.44. That supports a large change's direction, and not its size. The other quantities are unchecked. No measured shift was compared for Ho. No measured shift was compared for Tl.", "limits": "There is no silicon channel, gate metal or fixed charge, and the layer was put at the interface by hand. The potentials have no explicit long-range electrostatics. PET-MAD's energies favour large dipoles more than r²SCAN's do, so it probably exaggerates differences between layers. The slab's free faces can set its gap. The melt's height is fixed by an assumed volume for each oxide, which the added thickness mostly repeats.", "note": "This is one small glass. Its step scatters from glass to glass by 0.6 to 1.2 V, depending on the layer, so only the mean of many is a prediction. A state's shares are as our DFT code divides it among the atoms, and another division would give other shares.", "caution": "Some of these results are doubtful; see the notes after them.", "zero_of_the_shifts": "The blank only adds HfO₂ to HfO₂, which should shift nothing, yet its vacuum step lies 0.26 ± 0.05 V from that of the stack with no layer, for an unknown cause. So the zero of these shifts is unsure by about that much, and those from the blank were mostly more negative than the measured ones.", "threshold_shift_of_all_cells_V": {"mean": -0.807, "standard_error": 0.076, "cells": 126, "mean_from_the_stack_with_no_layer": -0.536}, "r2SCAN": {"vacuum_step_hafnia_less_silica_eV": -0.747, "slab_gap_eV": 3.401, "highest_filled_state_shares": {"Si": 0.0, "O": 0.67, "Hf": 0.03, "Ho": 0.01, "Tl": 0.29}, "lowest_empty_state_shares": {"Si": 0.02, "O": 0.34, "Hf": 0.01, "Ho": 0.13, "Tl": 0.5}, "threshold_shift_V": -0.869, "largest_force_left_eV_per_angstrom": 0.178, "dopants": {"Ho": {"effective_coordination_number": 5.29, "oxygen_bond_angstrom": 2.223, "share_of_its_oxygens_on_Si": 0.42, "share_of_its_oxygens_on_Hf": 0.63}, "Tl": {"effective_coordination_number": 3.69, "oxygen_bond_angstrom": 2.727, "share_of_its_oxygens_on_Si": 0.62, "share_of_its_oxygens_on_Hf": 0.38}}, "Si_O_Si_bridges": 44, "oxygens_on_one_Si": 8, "O_O_bonds": 0}, "structure_from_the_learned_potentials": {"cell_angstrom": [10.5, 10.5, 29.0], "elements": "Si O Si O O O O O O Si O O O O Si Si O Si O Si O O O O Si O Si Si O O Si O O Si Si Si O O O Si O Si O O O Si Si Si Si O O O O O O O O O O O Si Si O O Si O O Si O O O O Hf O O O O O O O O O O O Hf Hf Hf O Hf O O O O O Hf Hf O O Hf O Hf O O O Hf O O O O Hf Hf O O Hf O O O O Hf Hf O O Hf Hf O O Hf O O Hf O O O Hf Hf O O O Hf O Hf O Hf O O Ho O O Ho Ho O Tl Tl O Tl O Ho O Tl O", "tags": "1110101011001010111000011000011000001001101011011110011011100010000111001111212221121112122211122121222212112221222121112112111221111221122122221111111111111111", "positions_angstrom": [[6.915, 8.836, 10.736], [1.197, 9.89, 11.903], [4.348, 9.691, 11.762], [9.895, 1.526, 6.191], [4.223, 0.808, 11.669], [2.95, 8.216, 5.469], [0.653, 1.804, 12.738], [3.954, 6.67, 8.894], [8.432, 2.96, 12.842], [0.068, 0.481, 11.948], [7.539, 0.433, 5.423], [5.524, 9.154, 5.394], [1.522, 7.022, 11.743], [8.316, 4.594, 7.835], [9.31, 9.992, 14.486], [4.426, 3.384, 8.717], [5.86, 2.92, 12.391], [7.237, 4.462, 9.02], [1.729, 2.677, 10.547], [0.412, 2.685, 6.734], [1.203, 8.597, 7.38], [1.874, 0.763, 8.358], [1.94, 2.366, 6.318], [7.372, 5.912, 9.715], [8.125, 6.2, 11.107], [10.326, 4.081, 6.169], [7.068, 9.426, 5.864], [8.041, 10.284, 8.464], [0.317, 2.795, 8.363], [3.784, 9.001, 10.351], [1.613, 2.975, 12.17], [9.375, 7.399, 7.414], [2.1, 6.208, 6.963], [9.219, 7.242, 5.797], [4.06, 9.236, 6.124], [2.875, 1.327, 7.168], [10.342, 0.959, 10.358], [3.12, 4.274, 8.388], [8.546, 5.795, 5.472], [7.31, 3.546, 11.903], [9.309, 10.435, 12.879], [1.636, 7.568, 6.19], [7.878, 7.759, 11.467], [5.764, 4.244, 8.364], [7.467, 3.4, 10.26], [4.467, 2.387, 11.745], [8.265, 1.59, 6.3], [4.493, 8.213, 9.108], [0.546, 6.722, 10.525], [4.473, 3.05, 10.28], [7.705, 10.045, 10.008], [0.289, 7.352, 5.264], [3.415, 0.221, 6.125], [9.715, 5.913, 11.037], [5.962, 9.443, 11.859], [9.588, 9.929, 8.128], [7.391, 5.202, 12.18], [3.229, 2.993, 12.642], [7.96, 9.402, 15.171], [7.849, 1.303, 7.878], [10.303, 8.498, 8.178], [2.657, 5.803, 8.438], [1.441, 5.843, 9.49], [7.112, 9.356, 7.496], [8.732, 4.411, 6.291], [4.313, 8.902, 7.675], [8.168, 8.371, 5.263], [0.948, 1.735, 9.425], [6.02, 8.1, 9.602], [0.003, 8.02, 9.706], [4.19, 2.051, 7.814], [7.878, 3.098, 5.798], [0.773, 9.788, 18.413], [2.406, 3.648, 19.065], [2.491, 8.927, 18.096], [0.824, 0.745, 20.065], [0.817, 4.162, 23.736], [4.235, 0.585, 20.07], [4.318, 4.162, 23.736], [0.818, 9.411, 23.737], [9.57, 1.753, 21.727], [4.432, 5.79, 20.018], [4.661, 2.706, 18.735], [7.818, 9.41, 23.736], [6.035, 1.413, 19.478], [4.22, 4.618, 18.257], [6.172, 7.111, 19.37], [4.32, 9.411, 23.736], [2.827, 7.535, 19.626], [6.069, 9.728, 21.917], [6.067, 1.755, 21.727], [9.57, 9.728, 21.916], [7.925, 5.749, 20.005], [6.295, 7.878, 17.489], [10.499, 7.021, 15.91], [2.568, 8.26, 23.307], [4.315, 6.971, 23.674], [0.744, 8.446, 19.908], [9.569, 3.011, 23.309], [9.165, 6.106, 14.852], [4.319, 5.596, 22.206], [7.821, 4.162, 23.737], [7.821, 6.969, 23.677], [4.32, 1.721, 23.684], [9.543, 7.243, 19.632], [2.568, 4.48, 21.918], [0.826, 5.216, 16.477], [0.688, 5.857, 20.118], [9.57, 4.475, 21.914], [6.069, 3.011, 23.31], [9.57, 8.26, 23.308], [7.806, 0.489, 20.135], [0.819, 6.969, 23.681], [4.32, 0.349, 22.211], [2.563, 7.006, 21.723], [2.663, 6.118, 18.193], [0.82, 1.72, 23.682], [0.902, 3.009, 15.31], [8.079, 4.485, 18.155], [10.4, 2.07, 16.677], [2.57, 1.758, 21.729], [3.95, 4.312, 16.316], [0.971, 4.903, 18.432], [2.569, 3.013, 23.311], [10.203, 3.239, 18.587], [7.894, 8.324, 19.49], [2.674, 1.728, 19.447], [6.07, 4.478, 21.919], [6.07, 7.004, 21.725], [9.332, 1.728, 19.692], [9.54, 0.57, 18.057], [10.467, 8.831, 14.697], [1.685, 1.16, 17.72], [7.82, 0.346, 22.209], [0.818, 5.598, 22.207], [9.738, 0.791, 15.359], [6.219, 5.192, 18.02], [7.819, 1.719, 23.679], [0.82, 0.348, 22.21], [7.634, 2.872, 19.26], [7.821, 5.595, 22.207], [9.572, 7.004, 21.725], [6.069, 8.261, 23.307], [2.57, 9.732, 21.92], [1.728, 6.827, 14.84], [2.32, 4.681, 14.982], [6.307, 0.538, 17.752], [4.6, 8.316, 19.657], [1.704, 8.446, 13.332], [7.803, 9.457, 17.484], [1.104, 4.321, 12.901], [6.767, 7.272, 14.594], [3.758, 6.066, 11.778], [10.013, 8.42, 17.506], [4.386, 9.314, 16.625], [9.538, 5.938, 18.009], [9.646, 4.017, 14.239], [8.743, 3.42, 16.425], [5.834, 2.29, 15.828], [3.755, 8.978, 13.045]]}, "structure_after_r2SCAN": {"cell_angstrom": [10.5, 10.5, 29.0], "elements": "Si O Si O O O O O O Si O O O O Si Si O Si O Si O O O O Si O Si Si O O Si O O Si Si Si O O O Si O Si O O O Si Si Si Si O O O O O O O O O O O Si Si O O Si O O Si O O O O Hf O O O O O O O O O O O Hf Hf Hf O Hf O O O O O Hf Hf O O Hf O Hf O O O Hf O O O O Hf Hf O O Hf O O O O Hf Hf O O Hf Hf O O Hf O O Hf O O O Hf Hf O O O Hf O Hf O Hf O O Ho O O Ho Ho O Tl Tl O Tl O Ho O Tl O", "tags": "1110101011001010111000011000011000001001101011011110011011100010000111001111212221121112122211122121222212112221222121112112111221111221122122221111111111111111", "positions_angstrom": [[6.942, 8.827, 10.733], [1.418, 10.147, 12.069], [4.39, 9.688, 11.75], [9.895, 1.526, 6.191], [4.254, 0.799, 11.729], [2.95, 8.216, 5.469], [0.468, 1.998, 12.59], [3.954, 6.67, 8.894], [8.374, 2.882, 12.853], [0.125, 0.527, 11.915], [7.539, 0.433, 5.423], [5.524, 9.154, 5.394], [1.564, 7.116, 11.656], [8.316, 4.594, 7.835], [9.445, 9.804, 14.288], [4.426, 3.384, 8.717], [5.835, 2.961, 12.378], [7.239, 4.457, 9.021], [1.782, 2.642, 10.474], [0.412, 2.685, 6.734], [1.203, 8.597, 7.38], [1.874, 0.763, 8.358], [1.94, 2.366, 6.318], [7.381, 5.906, 9.715], [8.143, 6.189, 11.105], [10.326, 4.081, 6.169], [7.068, 9.426, 5.864], [8.041, 10.284, 8.464], [0.317, 2.795, 8.363], [3.819, 9.038, 10.323], [1.619, 3.018, 12.059], [9.375, 7.399, 7.414], [2.1, 6.208, 6.963], [9.219, 7.242, 5.797], [4.06, 9.236, 6.124], [2.875, 1.327, 7.168], [10.402, 0.878, 10.306], [3.12, 4.274, 8.388], [8.546, 5.795, 5.472], [7.304, 3.54, 11.902], [9.357, 10.337, 12.71], [1.636, 7.568, 6.19], [7.897, 7.747, 11.457], [5.764, 4.244, 8.364], [7.47, 3.393, 10.258], [4.466, 2.383, 11.738], [8.265, 1.59, 6.3], [4.511, 8.208, 9.1], [0.553, 6.722, 10.499], [4.479, 3.007, 10.264], [7.72, 10.04, 10.002], [0.289, 7.352, 5.264], [3.415, 0.221, 6.125], [9.734, 5.91, 11.023], [6.003, 9.474, 11.841], [9.588, 9.929, 8.128], [7.414, 5.184, 12.165], [3.208, 2.98, 12.607], [8.07, 9.547, 15.08], [7.849, 1.303, 7.878], [10.303, 8.498, 8.178], [2.657, 5.803, 8.438], [1.419, 5.836, 9.458], [7.112, 9.356, 7.496], [8.732, 4.411, 6.291], [4.313, 8.902, 7.675], [8.168, 8.371, 5.263], [0.96, 1.714, 9.392], [6.033, 8.084, 9.606], [-0.007, 8.033, 9.706], [4.19, 2.051, 7.814], [7.878, 3.098, 5.798], [1.146, 9.52, 18.088], [2.756, 3.38, 18.645], [2.838, 8.651, 17.72], [1.205, 0.476, 19.686], [1.194, 3.866, 23.34], [4.614, 0.307, 19.685], [4.695, 3.867, 23.34], [1.195, 9.116, 23.34], [9.947, 1.457, 21.331], [4.788, 5.505, 19.615], [4.993, 2.46, 18.396], [8.195, 9.114, 23.34], [6.387, 1.205, 19.115], [4.567, 4.348, 17.826], [6.535, 6.793, 19.011], [4.696, 9.115, 23.34], [3.192, 7.25, 19.238], [6.446, 9.432, 21.52], [6.444, 1.459, 21.331], [9.946, 9.432, 21.52], [8.31, 5.43, 19.616], [6.744, 7.619, 17.158], [10.65, 6.74, 15.695], [2.944, 7.965, 22.911], [4.692, 6.675, 23.278], [1.124, 8.176, 19.572], [9.946, 2.715, 22.913], [9.257, 5.804, 14.73], [4.696, 5.3, 21.81], [8.198, 3.866, 23.341], [8.198, 6.674, 23.281], [4.697, 1.425, 23.287], [9.912, 6.979, 19.27], [2.945, 4.184, 21.522], [1.051, 4.936, 16.083], [1.037, 5.568, 19.725], [9.946, 4.179, 21.518], [6.446, 2.715, 22.914], [9.946, 7.964, 22.912], [8.177, 0.205, 19.706], [1.196, 6.673, 23.284], [4.697, 0.053, 21.815], [2.94, 6.711, 21.327], [2.994, 5.859, 17.801], [1.196, 1.424, 23.286], [1.336, 2.784, 14.988], [8.437, 4.212, 17.774], [10.898, 1.783, 16.331], [2.947, 1.462, 21.332], [4.234, 4.201, 15.92], [1.335, 4.638, 18.037], [2.946, 2.717, 22.915], [10.578, 2.979, 18.217], [8.233, 8.017, 19.249], [3.073, 1.477, 19.081], [6.447, 4.183, 21.522], [6.446, 6.708, 21.328], [9.7, 1.48, 19.308], [9.928, 0.318, 17.693], [10.34, 8.44, 14.382], [2.088, 0.876, 17.355], [8.197, 0.05, 21.813], [1.195, 5.302, 21.811], [10.327, 0.446, 15.032], [6.587, 4.928, 17.632], [8.196, 1.424, 23.282], [1.197, 0.052, 21.814], [8.004, 2.619, 18.898], [8.198, 5.299, 21.811], [9.949, 6.708, 21.329], [6.446, 7.965, 22.91], [2.947, 9.436, 21.523], [1.921, 6.738, 14.644], [2.599, 4.571, 14.648], [6.613, 0.28, 17.426], [4.973, 8.019, 19.241], [1.752, 8.438, 13.271], [8.14, 9.28, 17.384], [1.168, 4.41, 12.713], [6.889, 6.914, 14.733], [3.906, 6.272, 11.823], [10.302, 8.177, 17.252], [4.746, 9.187, 16.32], [9.878, 5.7, 17.627], [9.868, 3.81, 14.08], [9.113, 3.053, 16.091], [6.819, 1.514, 15.079], [3.832, 8.84, 12.973]]}, "notes_on_the_results": {"known_limit": "Where our DFT code holds a lanthanide's 4f shell in the core, it uses pslibrary's PAW files with an added f projector. That projector was set by agreement with VASP, so a repeat in VASP isn't wholly independent. "}, "run_times": ["melt and quench of 2 cells with the learned potential PET-MAD, 64 runs (160 atoms): 2,707 to 10,926 s each on 4 vCPUs (AMD EPYC, Intel Xeon).", "r²SCAN relaxation in our DFT code, 126 runs (160 atoms): 123 to 1,698 s each on 16 vCPUs (AMD EPYC, Intel Xeon).", "HSE06 single point in our DFT code, 4 runs (160 atoms): 469 to 783 s each on 16 vCPUs (AMD EPYC, Intel Xeon)."]}